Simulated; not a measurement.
{"formula": "Dy(NO3)3", "space_group": "P2_1/c", "property": "one free layer's structure and bands, and the energy to peel it off the crystal", "method": {"name": "r²SCAN+rVV10, with HSE06 for the gap that is marked so", "program": "our DFT code", "known_error": "In our tests its exfoliation energies lay within the wide scatter of measurements for three crystals and 35% under the one measurement for a fourth, the gaps of 11 monolayers were on average a fifth narrower than tunnelling spectra give on a substrate (which itself narrows them), and the ionisation energies of three dichalcogenides were within 0.15 eV of the usual values on a substrate, so that with the narrow gaps their affinities came out 0.4 to 0.6 eV too large, while wide-gap BN's ionisation energy was 1.5 eV too small. Those tests were all without HSE06."}, "notes": ["The band edges leave out the 4f levels of Dy, which may really lie in the gap and set the ionisation energy or the affinity.", "The layer's values leave out spin–orbit coupling.", "The shortest contact between the crystal's layers is O–O.", "The layer was relaxed with about 14 Å of vacuum between its images, keeping its symmetry, and wasn't tested for distortions or unstable vibrations. Its cell is converged to about 0.3% by its stress, with any steps made between relaxations in fixed cells.", "The space group and the ground state are the bulk crystal's, as are the sizes of the errors in the later notes, though their warnings about the method hold for the layer too.", "The remaining notes are on the crystal's structure and ground state.", "Dy is calculated as trivalent, with its 4f electrons held in the core, so their moment and levels are left out. Its PAW file is pslibrary's, regenerated with an added f projector that was set by agreement with VASP.", "The gap in r²SCAN+rVV10 is usually too narrow, but the 4f levels that are left out, above all Pr's and Tb's, can really lie inside a wide gap, and make the real one narrower still."], "caution": "Some of these results are doubtful; see the notes after them.", "structure": {"free_layer": {"layer_group_in_its_standard_setting": "p2_1/b11", "cell": {"a": 6.092, "b": 9.556, "gamma": 90.0}, "columns": ["element", "x", "y", "height_Å"], "atoms": [["Dy", 0.1839, 0.8053, -2.572], ["Dy", 0.3161, 0.3053, -2.572], ["Dy", 0.6838, 0.6947, 2.572], ["Dy", 0.8162, 0.1947, 2.572], ["N", 0.2051, 0.0579, -4.144], ["N", 0.2949, 0.5579, -4.144], ["N", 0.7344, 0.8286, -3.111], ["N", 0.7656, 0.3286, -3.111], ["N", 0.1063, 0.3282, -0.078], ["N", 0.3937, 0.8282, -0.078], ["N", 0.6063, 0.1718, 0.078], ["N", 0.8937, 0.6718, 0.078], ["N", 0.2344, 0.6714, 3.111], ["N", 0.2656, 0.1714, 3.111], ["N", 0.7051, 0.4421, 4.144], ["N", 0.7949, 0.9421, 4.144], ["O", 0.2424, 0.1645, -4.778], ["O", 0.2576, 0.6645, -4.778], ["O", 0.1465, 0.9443, -4.627], ["O", 0.3535, 0.4443, -4.627], ["O", 0.6554, 0.2316, -3.618], ["O", 0.8446, 0.7317, -3.618], ["O", 0.5367, 0.842, -3.382], ["O", 0.9633, 0.342, -3.382], ["O", 0.2294, 0.0618, -2.856], ["O", 0.2706, 0.5618, -2.856], ["O", 0.6708, 0.4134, -2.344], ["O", 0.8292, 0.9134, -2.344], ["O", 0.5295, 0.1653, -1.065], ["O", 0.9705, 0.6653, -1.065], ["O", 0.0636, 0.2276, -0.851], ["O", 0.4364, 0.7276, -0.851], ["O", 0.2314, 0.4222, -0.506], ["O", 0.2686, 0.9222, -0.506], ["O", 0.7314, 0.0778, 0.506], ["O", 0.7686, 0.5778, 0.506], ["O", 0.5636, 0.2724, 0.851], ["O", 0.9364, 0.7724, 0.851], ["O", 0.0295, 0.3347, 1.065], ["O", 0.4705, 0.8347, 1.065], ["O", 0.1708, 0.0866, 2.344], ["O", 0.3292, 0.5866, 2.344], ["O", 0.7294, 0.4382, 2.856], ["O", 0.7706, 0.9382, 2.856], ["O", 0.0367, 0.658, 3.382], ["O", 0.4633, 0.158, 3.382], ["O", 0.1554, 0.2684, 3.618], ["O", 0.3446, 0.7683, 3.618], ["O", 0.6465, 0.5557, 4.627], ["O", 0.8535, 0.0557, 4.627], ["O", 0.7424, 0.3355, 4.778], ["O", 0.7576, 0.8355, 4.778]], "relaxed_in": "r²SCAN+rVV10"}, "bulk_crystal": {"cell": {"a": 10.854, "b": 6.087, "c": 9.54, "beta": 93.05}, "sites": [["Dy", "4e", 0.2377, 0.1786, 0.2109], ["N", "4e", 0.0079, 0.1115, 0.6721], ["N", "4e", 0.2891, 0.7297, 0.1947], ["N", "4e", 0.3842, 0.2147, 0.9691], ["O", "4e", 0.0477, 0.2629, 0.0808], ["O", "4e", 0.0787, 0.0691, 0.7778], ["O", "4e", 0.0973, 0.5337, 0.8417], ["O", "4e", 0.2218, 0.6777, 0.601], ["O", "4e", 0.2651, 0.231, 0.9561], ["O", "4e", 0.3143, 0.5314, 0.1868], ["O", "4e", 0.3319, 0.6571, 0.7951], ["O", "4e", 0.4286, 0.1543, 0.0851], ["O", "4e", 0.4436, 0.2391, 0.3678]], "relaxed_in": "r²SCAN+rVV10", "starting_structure": "a calculated one from the Materials Project"}}, "values": {"exfoliation_energy_meV_per_Å2": 15.5, "exfoliation_energy_meV_per_atom": 17, "layer_band_gap_eV": 3.92, "layer_gap_is_direct": true, "layer_valence_top_at": "Γ", "layer_conduction_bottom_at": "Γ", "layer_band_gap_hse06_eV": 5.37, "layer_ionisation_energy_eV": 8.6, "layer_electron_affinity_eV": 4.69, "layer_magnetic_order_without_4f_moments": "none", "layer_thickness_between_outermost_nuclei_Å": 9.56, "layer_strain_when_freed_percent": {"least": 0.1, "greatest": 0.2}, "layer_spacing_in_the_crystal_Å": 10.84, "shortest_contact_between_layers_Å": 2.91}, "ground_state": {"method": "r²SCAN+rVV10", "program": "our DFT code", "energy_above_hull_meV_per_atom": 0, "magnetic_order_without_4f_moments": "none"}, "notes_on_the_results": {"notes": ["Where the edges lie is less sure than the gap, since other valleys may come close.", "In HSE06, by our DFT code, at the same positions and without spin–orbit coupling, the layer's gap is 5.37 eV, direct or nearly so. The nitrate ion also absorbs light near 4.1 eV, by an excitation within the ion, which a band gap leaves out (in water at 303 nm: Holliman et al., 2017, Sci. Rep. 7, 11105). The crystal's gap in HSE06 is 5.35 eV."]}, "run_times": {"this_property": ["Our DFT code, r²SCAN+rVV10 single point, 12 runs (52 atoms): from 13 s (36 k-points) to 19 s (12 k-points, cell with vacuum) on 16 vCPUs (AMD EPYC), summing to 3.1 min.", "Our DFT code, r²SCAN+rVV10 relaxation in a fixed cell, 4 runs (52 atoms, 12 k-points, cell with vacuum): from 33 s (7 steps) to 50 s (6 steps) on 16 vCPUs (AMD EPYC), summing to 2.5 min.", "Our DFT code, r²SCAN+rVV10 single point with band energies, 2 runs (52 atoms, 12 k-points, cell with vacuum): 37 s (bands at 12 k-points) and 39 s (bands at 34 k-points) on 16 vCPUs.", "Our DFT code, HSE06 single point with band energies (52 atoms, 6 k-points, bands at 1 k-point, cell with vacuum): 12 min on 32 vCPUs (AMD EPYC).", "Our DFT code, HSE06 single point (52 atoms, 12 k-points): 3.5 min on 16 vCPUs (AMD EPYC).", "Together these used 9.0 vCPU-hours."]}}